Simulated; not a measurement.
{"formula": "BiB3O6", "space_group": "C2", "property": "spin–orbit splittings at the band edges", "method": {"name": "r²SCAN with spin–orbit coupling", "program": "dft", "known_error": "In our tests on 11 semiconductors with no atom heavier than tellurium, r²SCAN's split-off energies were typically 5% under the measured ones (in Carrier and Wei, arXiv:cond-mat/0403409), while its gaps are usually too narrow, and its spin splittings have had only one test against measurement (Sakano et al., arXiv:1205.3005)."}, "notes": ["The bands, and so the gap, were made self-consistent with spin–orbit coupling, with no atom moved.", "Coordinates of k are in the reciprocal axes of the conventional cell.", "The remaining notes are on the crystal's structure and ground state.", "A real form can lie above another if it is made at high pressure or temperature. DFT can also misrank two forms, as r²SCAN puts rutile above anatase, and hcp Co above bcc.", "With spin–orbit coupling a gap in r²SCAN is usually too narrow, so it needn't be nearer the real one than the gap without."], "structure": {"cell": {"a": 7.089, "b": 5.08, "c": 6.546, "beta": 105.25}, "sites": [["Bi", "2a", 0, 0, 0], ["B", "2b", 0, 0.7147, 0.5], ["B", "4c", 0.2485, 0.5587, 0.3051], ["O", "4c", 0.0928, 0.8896, 0.6829], ["O", "4c", 0.1478, 0.549, 0.452], ["O", "4c", 0.2084, 0.7035, 0.1227]], "relaxed_in": "r²SCAN", "starting_structure": "a calculated one from the Materials Project"}, "values": {"r²SCAN_gap_without_the_coupling_eV": 4.42, "r²SCAN_gap_with_the_coupling_eV": 4.0, "valence_top_at": "near k = (0.92, 0, −0.4)", "conduction_bottom_at": "near k = (0.01, 0.1, 0.49)", "valence_spin_splitting_meV": 44, "valence_spin_splitting_coefficient_α_eV_Å": 0.37, "conduction_spin_splitting_meV": 170, "conduction_spin_splitting_coefficient_α_eV_Å": 0.69}, "measured": ["Measured: band gap 4.55 eV (single crystal)."], "ground_state": {"method": "r²SCAN", "program": "dft", "energy_above_hull_meV_per_atom": 12, "magnetic_order": "none"}, "notes_on_the_results": {"notes": ["Without the coupling, neither edge is a threefold level that lies clear of the other bands, so no split-off energy is given.", "Spins at the valence edge: the band's two branches lie 44 meV apart. The edge lies 0.112 Å⁻¹ from the zone-boundary point k = (1, 0, −0.5), where time reversal makes them meet, and 17 meV higher than the band there. Near that point they part by 2αk, with a linear coefficient α of 0.37 eV Å roughly along [1 0 0] and next to nothing across it. The edge's offset is partly in a direction with less splitting, and parts the levels only as 0.064 Å⁻¹ would at the largest α. The spins keep mostly to one axis, roughly along [2 0 −3]. Their component along it makes up 99% of their squared length, with each direction of k weighted by its splitting squared. Rashba's pattern makes up 23% of the spins' squared length, with the same weights.", "Spins at the conduction edge: the band's two branches lie 165 meV apart. The edge lies 0.121 Å⁻¹ from the zone-boundary point k = (0, 0, 0.5), where time reversal makes them meet, and 42 meV lower than the band there. Near that point they part by 2αk, with a linear coefficient α of 0.69 eV Å along [0 1 0], 0.60 roughly along [3 0 1], and 0.09 at right angles to both. The spins turn the opposite way to k as k goes round the point, in Dresselhaus's pattern. Their component along any one axis makes up at most 58% of their squared length, with each direction of k weighted by its splitting squared. Rashba's pattern makes up 11% of the spins' squared length, with the same weights.", "The remaining notes are on the crystal's structure and ground state.", "The crystal's relaxation began in space group P1 with 10 atoms in the primitive cell, and ended within 0.03 Å of the higher symmetry of space group C2.", "The crystal lies 12 meV per atom above another structure of this formula, one from the Materials Project in space group Pca2_1.", "Without spin–orbit coupling, a wide gap in r²SCAN of an oxide of Bi is typically within about 10% of the measured edge of absorption."]}, "run_times": {"this_property": ["r²SCAN+SOC single point with band energies (10 atoms, 90 k-points, with a search for the band edges over many further k-points): 20 s on 16 vCPUs (Intel Xeon)."]}}